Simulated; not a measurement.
{"formula": "CdC7H2O6·3H2O", "space_group": "P1", "property": "elastic stiffness", "method": {"name": "r²SCAN, from the stresses under strains of about 1% with the atoms relaxed, at 0 K", "program": "dft", "known_error": "In our tests of r²SCAN on semiconductors and insulators without moments, the bulk modulus was typically 6% from the measured one (167 crystals), and the shear modulus 4%, mostly too high (57)."}, "notes": ["The constants are the independent ones, in Voigt's notation, with x along a and y in the plane of a and b.", "The first three moduli are a polycrystal's, as Hill's means of Reuss's and Voigt's bounds, and they give the sound speeds and the Debye temperature. The hydrostatic bulk modulus is a single crystal's, in the limit of zero pressure. The minimum conductivity is Cahill's estimate of what vibrations alone would carry in the same solid fully disordered, at high temperature, and isn't the crystal's.", "Cahill's estimate counts every atom, as if the stiff vibrations within a molecule carried heat like the rest, so it may be far too high.", "An elastically stable crystal can still have unstable vibrations.", "The remaining notes are on the crystal's structure and ground state.", "The gap in r²SCAN is typically 20 to 30% too narrow, by our tests."], "caution": "Some of these results are doubtful; see the notes after them.", "structure": {"cell": {"a": 5.35, "b": 6.273, "c": 8.14, "alpha": 97.94, "beta": 105.17, "gamma": 110.21}, "sites": [["Cd", "1a", -0.007, -0.0023, -0.0055], ["H", "1a", 0.0272, 0.4537, 0.5023], ["H", "1a", 0.0797, 0.4461, 0.9478], ["H", "1a", 0.3439, 0.1763, 0.7416], ["H", "1a", 0.3877, 0.1772, 0.559], ["H", "1a", 0.3712, 0.755, 0.8259], ["H", "1a", 0.4959, 0.5662, 0.7884], ["H", "1a", 0.6671, 0.9651, 0.5878], ["H", "1a", 0.7989, 0.292, 0.7973], ["C", "1a", 0.2953, 0.8219, 0.2544], ["C", "1a", 0.5007, 0.724, 0.3416], ["C", "1a", 0.6772, 0.8168, 0.5097], ["C", "1a", 0.6815, 0.2567, 0.1595], ["C", "1a", 0.6944, 0.4524, 0.2962], ["C", "1a", 0.8804, 0.5347, 0.4622], ["C", "1a", 0.8811, 0.7252, 0.5816], ["O", "1a", 0.0524, 0.8097, 0.7366], ["O", "1a", 0.1384, 0.7182, 0.097], ["O", "1a", 0.3001, 1.0039, 0.3409], ["O", "1a", 0.4566, 0.2694, 0.681], ["O", "1a", 0.4712, 0.1684, 0.0223], ["O", "1a", 0.504, 0.5416, 0.2355], ["O", "1a", 0.5422, 0.7238, 0.8559], ["O", "1a", 0.8911, 0.2033, 0.1984], ["O", "1a", 0.9878, 0.2983, 0.8562]], "relaxed_in": "r²SCAN", "starting_structure": "a measured one from the Crystallography Open Database"}, "values": {"bulk_modulus_GPa": 29.6, "shear_modulus_GPa": 13.7, "young_modulus_GPa": 35.7, "poisson_ratio": 0.3, "elastically_stable": true, "elastic_constants_GPa": {"C11": 56.9, "C12": 29.1, "C13": 30.2, "C22": 37.5, "C23": 29.4, "C33": 80.2, "C44": 20.8, "C55": 15.9, "C66": 22.3, "C14": 2.1, "C15": 5.2, "C16": -23.1, "C24": 8.8, "C25": -2.0, "C26": -13.7, "C34": 24.6, "C35": 3.1, "C36": -8.7, "C45": -5.6, "C46": 0.0, "C56": -1.9}, "density_g_per_cm3": 2.42, "hydrostatic_bulk_modulus_GPa": 20.0, "bulk_modulus_bounds_GPa": [20.0, 39.1], "shear_modulus_bounds_GPa": [9.9, 17.5], "universal_anisotropy_index": 4.8, "bulk_over_shear_modulus": 2.15, "young_moduli_along_x_y_z_GPa": [21.7, 17.5, 31.2], "linear_compressibilities_along_x_y_z_per_TPa": [15.2, 25.8, 9.2], "longitudinal_sound_speed_km_per_s": 4.45, "transverse_sound_speed_km_per_s": 2.38, "mean_sound_speed_km_per_s": 2.66, "debye_temperature_K": 373, "minimum_lattice_thermal_conductivity_W_per_m_K": 1.1}, "ground_state": {"method": "r²SCAN", "program": "dft", "energy_above_hull_meV_per_atom": 148, "magnetic_order": "none"}, "notes_on_the_results": {"notes": ["The crystal is so anisotropic that its polycrystal's moduli are only a rough guide."]}, "run_times": {"this_property": ["r²SCAN relaxation in a fixed cell for the elastic constants, 13 runs (25 atoms, 90 k-points): from 14 s (1 step) to 47 s (9 steps) on 16 vCPUs, summing to 8.6 min."]}}